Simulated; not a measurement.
{"formula": "Si3N4", "space_group": "P6_3/m", "property": "point defect", "of": {"defect": "Ag on Si's site"}, "method": {"name": "HSE06 supercell at one k-point, with the atoms relaxed from where r²SCAN left them after a search in PBEsol, and corrected for its size, with r²SCAN's changes of energy in a larger supercell of 168 atoms", "program": "VASP 6.6.1, with our DFT code for the band gap and the permittivities, and pydefect 0.10.1 for the correction", "known_error": "Twelve levels of V to Ni in five semiconductors, none an oxide or halide, lay 0.2 eV too near the valence band on average and up to 0.75; those tests had no larger supercell, no relaxation in the hybrid and no 4d or 5d guest. This method failed a later check on impurities of many sorts, though it would have passed without the cases in Ge. It missed 11 of 52 measured levels, and we allowed at most a fifth. With each missed one put at a band edge, it was off by 17% of the gap on average, and a guess of mid-gap by 24%. That leaves out 54 more, which it hadn't settled or hadn't been run for. Of the 33 in hosts other than Ge it missed 2, and was off by 9%, against that guess's 24%."}, "notes": ["Where Ag has a partly filled d or f shell, its levels are less sure, since its starting structures and spins come from semilocal functionals, and a hybrid too can misplace such a shell.", "Each charge's spin was chosen at a k-point that splits degenerate levels, and in PBEsol unless another came close there, so a higher one may be the true one. Only the nearest neighbours are listed, so longer bonds may be left out.", "The remaining notes are on the crystal's structure and ground state.", "The gap in r²SCAN is typically 20 to 30% too narrow, by our tests."], "caution": "Some of these results are doubtful; see the notes after them.", "structure": {"cell": {"a": 7.606, "c": 2.906}, "sites": [["Si", "6h", 0.1755, 0.4061, 0.25], ["N", "2c", "1/3", "2/3", 0.25], ["N", "6h", 0.3303, 0.2991, 0.25]], "relaxed_in": "r²SCAN", "starting_structure": "a measured one from the Crystallography Open Database"}, "values": {"host_band_gap_eV": 5.77, "stable_charges": [1, 0, -1, -2, -3], "transition_levels": [{"charges": "+1/0", "above_valence_band_eV": 0.15, "below_conduction_band_eV": 5.62}, {"charges": "0/-1", "above_valence_band_eV": 0.97, "below_conduction_band_eV": 4.8}, {"charges": "-1/-2", "above_valence_band_eV": 1.92, "below_conduction_band_eV": 3.85}, {"charges": "-2/-3", "above_valence_band_eV": 3.26, "below_conduction_band_eV": 2.51}], "capture_of_a_carrier": {"charge_before": -3, "captures": "hole", "zero_phonon_line_eV": 3.26, "relaxation_energy_eV": 0.76, "mean_phonon_energy_meV": 84, "huang_rhys_factor": 9.0, "classical_barrier_to_nonradiative_capture_eV": 2.06, "emission_peak_if_radiative_eV": 2.5, "emission_width_at_300_K_eV": 0.62}}, "ground_state": {"method": "r²SCAN", "program": "our DFT code", "energy_above_hull_meV_per_atom": 0, "magnetic_order": "none"}, "notes_on_the_results": {"notes": ["Charges from +1 to −3 were calculated, in a supercell of 84 atoms whose images lie 9.6 Å apart. There, at one mean-value k-point, away from Γ, VASP relaxed 30 defect structures with PBEsol, and then, with r²SCAN, the best at each charge that the defect held. A relaxation stops, often at its first step in the second functional, once it is predicted to gain under 4 meV more in the first or 8 meV in the second, and that gain is counted. One that runs out of steps may have up to 50 meV left. The size correction (after Kumagai and Oba) uses a static permittivity of 7.7.", "VASP then relaxed the perfect cell and five of the defect's structures in HSE06, on the same lattice. The perfect cell's atoms hardly moved. The valence-band top is the perfect cell's highest level, moved by r²SCAN's step from its k-point to the true top, and the gap of 5.8 eV is HSE06's by our DFT code.", "With r²SCAN, VASP also relaxed the states that are stable or nearly so in a larger supercell, of 168 atoms whose images lie 13.2 Å apart, and corrected them likewise. That changed their energies by −0.01 eV at +1, −0.02 eV at 0, −0.03 eV at −1, −0.02 eV at −2 and −0.01 eV at −3. HSE06 wasn't run in that cell, and its energies at those charges are given the same changes.", "As the Fermi level rises through the gap, the defect's charge goes from +1 to 0, then −1, then −2, then −3. (+1/0) lies 0.15 eV above the valence-band top and 5.62 eV below the conduction-band bottom. (0/−1) lies 0.97 eV above the valence-band top and 4.80 eV below the conduction-band bottom. (−1/−2) lies 1.92 eV above the valence-band top and 3.85 eV below the conduction-band bottom. (−2/−3) lies 3.26 eV above the valence-band top and 2.51 eV below the conduction-band bottom.", "Counting from the valence-band top, the study from r²SCAN's energies, in the same gap, has (+1/0) at 0.42 eV; (0/−1) at 1.30 eV; (−1/−2) at 2.23 eV; (−2/−3) at 3.43 eV.", "At a charge of −3, it has 4 N at 2.06 to 2.28 Å, where Si had 4 N at 1.73 Å, and lies 0.3 Å off the site. At a charge of −2, with one unpaired electron and 76% of the atoms' spin on one Ag and one N, it has 4 N at 2.04 to 2.08 Å, where Si had 4 N at 1.73 Å. At a charge of −1, with two unpaired electrons and 72% of the atoms' spin on one Ag and two N, it has 4 N at 2.01 to 2.07 Å, where Si had 4 N at 1.73 Å. At a charge of 0, with three unpaired electrons and 66% of the atoms' spin on one Ag and two N, it has 4 N at 1.96 to 2.05 Å, where Si had 4 N at 1.73 Å. At a charge of +1, with two unpaired electrons and 75% of the atoms' spin on four N, it has 4 N at 1.94 to 2.16 Å, where Si had 4 N at 1.73 Å, and lies 0.4 Å off the site.", "The defect's own relaxation in HSE06 gained 0.08 eV at +1, 0.01 eV at 0, 0.01 eV at −1, 0.01 eV at −2 and 0.02 eV at −3.", "At a charge of −3 the defect can capture a hole from the valence-band top, which frees 3.26 eV. The atoms then move, by 2.8 amu^½ Å in mass-weighted distance, and give 0.76 eV to phonons, so the emission peaks at 2.50 eV. Of that relaxation, 0.26 eV is the correction for the cell's size, mostly for the ions' polarisation beyond it. The motion and its forces are only those within the cell. By the forces that set off that motion, the phonons' mean energy is 84 meV, and so the Huang–Rhys factor is 9.0. That makes the band 0.59 eV wide at half its height in the cold, and 0.62 eV at 300 K. The two states' parabolas cross 2.1 eV up, which is the classical barrier to capture without light. Any error in HSE06's gap passes into these energies. Stiff modes rule the phonons' mean energy, so the Huang–Rhys factor is a lower bound. This isn't the light of a transition within Ag's own d or f shells, which wasn't calculated. In our one test, HSE06 put the emission of C in GaN 0.6 eV too low.", "In r²SCAN another spin lay about as low at a charge of 0 and −1. The hybrid may not have been run with that spin, so such a charge may be more stable than it seems here.", "HSE06 often makes so wide a gap too narrow, by a few tenths of an eV or, in the widest, by over 2 eV, so levels may lie further from one edge or both than is given, and one just inside the true gap may be missed.", "The functionals r²SCAN, HSE06 and DD-RSH-CAM agree that this defect can turn positive (a donor level) or negative (an acceptor level), and that it is stable at a charge of +1, 0, −1, −2 and −3. A level counts here however deep it is, and needn't dope the crystal. Of the levels that can be compared, (0/−1) differs most: r²SCAN, HSE06 and DD-RSH-CAM put it 23%, 17% and 24% of the way up their gaps, and differ by 7% of the gap. These results aren't independent: each hybrid starts from r²SCAN's structures and spins and tries no other charge, and r²SCAN takes HSE06's band edges.", "Across a series of dopants on Si's site in this crystal, r²SCAN, HSE06 and DD-RSH-CAM mostly agree on the trend of the levels that all three give as values. Among 17 dopants, 121 pairs of those levels have the same charges and lie at least 5% of the gap apart in some functional, and all three put 120 of these pairs in the same order. That leaves out any level that one of them doesn't settle, on which they may agree less. On whether a dopant can turn positive, negative, both or neither anywhere in the gap, they agree for 11 of the 12 whose stable charges all three give."]}, "run_times": {"this_property": ["Our DFT code, r²SCAN single point (14 atoms, 72 k-points): 5 s on 4 vCPUs (AMD EPYC).", "Our DFT code, HSE06 single point with band energies (14 atoms, 63 k-points, bands at 6 k-points): 34 s on 16 vCPUs (AMD EPYC).", "Our DFT code, r²SCAN single point with band energies (14 atoms, 160 k-points, bands at 4 k-points): 6 s on 4 vCPUs (AMD EPYC).", "Our DFT code, r²SCAN DFPT Γ-point phonons, permittivity and Born charges with their ground state (14 atoms, 72 k-points, further k-points of its own for the field's response): 18 s on 16 vCPUs (AMD EPYC).", "pydefect, finite-size charge corrections, 41 runs: 1 to 3 s each on 4 vCPUs (AMD EPYC), summing to 97 s.", "Its runs, timed or not, include those on the perfect crystal, and the semilocal search for the defect's structures."]}}